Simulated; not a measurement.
{"formula": "ScNi4Sn", "space_group": "F-43m", "property": "surface energy and work function", "of": {"face": "(1 1 1)", "terminations": ["Sn, with Ni at 0.49 Å beneath it as cut", "3 Ni, with Sc at 1.48 Å beneath it as cut"]}, "method": {"name": "r²SCAN on a slab", "program": "dft", "known_error": "In our r²SCAN tests, work functions were 0.2 eV too low on average and up to 0.7 (37 faces of 16 crystals), and five elements' mean surface energies within 21% of measurement; compounds' are untested."}, "notes": ["The slab has no spin, so any moment that Ni would take up at the face is left out.", "The surface stress is rough: in our test on one face of a metal, it went from 0.8 to 1.9 N/m with the mesh and the thickness.", "The cut breaks 29.6 Ni–Sn (2.83 Å), 14.8 Ni–Ni (2.42 Å), 14.8 Sc–Ni (2.83 Å) and 4.9 Sc–Sn (2.96 Å) bonds per nm², for the two new faces together.", "The slab's two sides differ, so its energy and stress are their means, and any pair of numbers is in the order of the terminations.", "The slab is bare and stoichiometric. A learned potential (PET-OMat) chose its cut and starting positions, from which r²SCAN relaxed it, with its middle held. A reconstruction may have been missed, and no other thickness was tried.", "The values leave out spin–orbit coupling."], "values": {"mean_surface_energy_J_per_m2": 1.65, "work_function_eV": [4.55, 4.85], "mean_tensile_surface_stress_averaged_over_directions_N_per_m": 1.2, "outer_atoms_move_out_from_slab_middle_A": [{"Sn": -0.1}, {"Ni": -0.14}]}, "structure": {"cell": {"a": 6.837}, "sites": [["Sc", "4a", 0, 0, 0], ["Ni", "16e", 0.6249, 0.6249, 0.6249], ["Sn", "4c", 0.25, 0.25, 0.25]], "relaxed_in": "r²SCAN", "starting_structure": "a measured one from the Crystallography Open Database", "slab": {"atoms": 24, "thickness_A": 15.8, "surface_cell": {"a": 4.83, "b": 4.83, "gamma": 120.0}}}, "ground_state": {"method": "r²SCAN", "program": "dft", "energy_above_hull_meV_per_atom": 0, "magnetic_order": "none"}, "notes_on_the_results": {"notes": ["Another cut of this face gives 1.79 J/m², as the mean of its two sides."]}, "run_times": {"this_property": ["The learned potential PET-OMat, first guess at the structure, which DFT may not use (6 atoms): 9 s on 4 vCPUs (AMD EPYC).", "The learned potential PET-OMat, screening and relaxations of candidate slabs, 3 runs (at most 112 atoms): from 44 s (1 face) to 3.9 min (7 faces) on 16 vCPUs (AMD EPYC), summing to 5.4 min.", "r²SCAN relaxation in a fixed cell, 6 runs (cell with vacuum): from 36 s (24 atoms, 64 k-points, 4 steps) to 3.2 min (48 atoms, 40 k-points, 5 steps) on 16 vCPUs, summing to 8.8 min.", "r²SCAN single point, 8 runs: from 20 s (24 atoms, 144 k-points, cell with vacuum) to 3.2 min (48 atoms, 84 k-points, cell with vacuum) on 16 vCPUs, summing to 14 min.", "r²SCAN single point, 3 runs (6 atoms): from 90 s (2,448 k-points) to 2.0 min (2,592 k-points) on 4 vCPUs (Intel Xeon), summing to 5.1 min.", "Together these used 7.9 vCPU-hours.", "These runs were for 6 cuts of its faces together."]}}